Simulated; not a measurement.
{"formula": "ScCoAl2", "space_group": "Cmcm", "property": "orbital make-up of the electronic states", "method": {"name": "r²SCAN, with Löwdin's projections of the states", "program": "our DFT code", "known_error": "In our tests on 61 crystals, our DFT code and VASP agreed within 0.05 eV on a centre and 1 point on a share nine times in ten, but another choice of orbitals often changes a share by 10 to 60% of itself, and typically moves a centre by 0.1 eV, or by 0.3 for an early metal's d and 0.7 for a metal's p."}, "notes": ["Our DFT code projects the states on free atoms' orbitals, made orthogonal by Löwdin's method, and our own script averages over energy, so counts and shares are approximate.", "A shell's centre is the mean energy of the middle 80% of its filled states, over all its element's atoms, and its marks are the means around their 10% and 90% points. Its count includes its share of the bonds, so a formally empty shell has one too.", "Energies are from the Fermi level, and states are counted down to −12 eV, or −17 for Sc 3d and Al 3p. A shell may have gaps between its marks, so its centre is a mean and needn't be a level. Weight in a distant band can pull a mark far out, and the centre too.", "Densities of states are of both spins, and are converged to about 5%, except beside narrow peaks and in dips. Those at the Fermi level are averaged over about 0.1 eV, so beside a steep edge they take in its tail.", "The rest of the states lies in shells that aren't named, such as most elements' outer s, or in no orbital, as between the atoms. Most metals' empty p shells aren't projected on, so their neighbours' counts and shares take in part of that weight.", "The d shell of Sc is wide enough to take in part of the neighbours' states, so its weight in the filled states and at the Fermi level can be too high.", "The remaining notes are on the crystal's structure and ground state.", "r²SCAN puts the magnetic metals Cr, Fe and Co too low in energy beside many of their compounds, so one that has been made can seem unstable, most of all where that element is among its competing phases."], "values": {"filled_shells": {"Sc 3d": {"electrons_per_atom": 1.8, "centre_eV": -1.9, "lower_mark_eV": -5.0, "upper_mark_eV": -0.3}, "Co 3d": {"electrons_per_atom": 8.1, "centre_eV": -1.49, "lower_mark_eV": -2.9, "upper_mark_eV": -0.6}, "Al 3p": {"electrons_per_atom": 2.4, "centre_eV": -3.03, "lower_mark_eV": -6.6, "upper_mark_eV": -0.5}}, "states_at_the_fermi_level_per_eV_per_atom": 0.68, "mean_states_per_eV_per_atom_in_ranges_from_the_fermi_level": {"−1.5 to 0 eV": 1.09, "−0.3 to 0 eV": 0.71, "0 to 0.3 eV": 0.6, "0 to 1.5 eV": 0.45}, "shares_at_the_fermi_level_percent": {"Co 3d": 32, "Al 3p": 29, "Sc 3d": 29, "the rest": 9}, "states_at_the_fermi_level_per_eV_per_atom_of_its_element": {"Sc 3d": 0.79, "Co 3d": 0.88, "Al 3p": 0.4}}, "structure": {"cell": {"a": 3.955, "b": 9.331, "c": 6.808}, "sites": [["Sc", "4c", 0, 0.0639, 0.25], ["Co", "4c", 0, 0.7878, 0.25], ["Al", "8f", 0, 0.348, 0.0537]], "relaxed_in": "r²SCAN", "starting_structure": "a calculated one from the Alexandria database"}, "ground_state": {"method": "r²SCAN", "program": "our DFT code", "energy_above_hull_meV_per_atom": 29, "magnetic_order": "none"}, "notes_on_the_results": {"notes": ["Within 1.5 eV of the Fermi level the density of states, per eV and atom and averaged over about 0.1 eV, is highest (1.77) at −1.25 eV. It stays above half of that from −2.03 to −0.58 eV, which reaches beyond those 1.5 eV. Within 1.5 eV of the Fermi level it is lowest (0.29) at +0.85 eV.", "The remaining notes are on the crystal's structure and ground state.", "Another structure of this formula, one from Alexandria in space group Pnma, lies 14 meV per atom below the crystal."]}, "run_times": {"this_property": ["Our DFT code, r²SCAN single point with density of states (8 atoms, 500 k-points, 3,240-point k-mesh for the density of states): 17 s on 16 vCPUs (AMD EPYC)."]}}